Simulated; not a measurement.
{"guest": "Sb", "face": "Mo(321)", "about": "Sb in place of Mo, from the face inwards. That bears on whether it gathers at the face of a growing film of Mo, or is buried in it. The face was cut from the crystal with a = 3.15 Å. It has narrow (110) terraces, between close-packed steps.", "method": "Plane-wave PAW DFT in VASP 6.6.1, with its usual datasets at 450 eV. rev-vdW-DF2 made the structures, from the proposals of the learned potential PET-MAD. RPBE, BEEF-vdW and r²SCAN+rVV10 are single points on those, with all lengths scaled to each one's own lattice. The face is an ideal one, in a small cell with no other defect, and energies are electronic unless they say otherwise. The slab is Mo39, 9.9 Å thick with its lowest 12 atoms held, in a cell of 0.56 nm² by 23.6 Å. Its k-mesh is 3×3 for structures and 4×5 shifted for energies, which are extrapolated from a Gaussian smearing of 0.2 eV, and have a dipole correction. The slab's runs have no spin, and each state was tested for a magnet from one start in rev-vdW-DF2. Against rev-vdW-DF2's, lengths are +0.9% in RPBE, +0.6% in BEEF-vdW, +0.0% in r²SCAN+rVV10. The guest is counted from SbH3 less 3/2 H2, in the gas, and the atom that it replaces from solid Mo.", "search": "One Mo atom was replaced in each of 4 of its planes. At each site, PET-MAD relaxed 32 starts up to 1.5 Å off the site, and DFT the lowest one or two that stayed within 2.4 Å of it and left the other atoms on theirs. Any structure in which whole planes of the film had slid was set aside, even if lower, since these values are for the unfaulted film. The guest may be lower between the atoms, on top of the face, or where a neighbour has filled the site, none of which is sought here, and nor is any barrier.", "known_errors": ["Our check against measurements, mostly quoted ones, had only lone atoms in pure metals, with no halogen and only two on a lattice site. It added the interstitials' zero-point energies. For the deepest H's energy against the enthalpy of solution in the bulk, in 14 cases (H), rev-vdW-DF2 was off by a mean 0.11 eV (24% of their mean size), and by 21% in the changes between them, which met our mark. The first figure is 42% in RPBE, 52% in BEEF-vdW and 23% in r²SCAN+rVV10. For the face's state against the deepest, beside the enthalpy of segregation, in 15 cases (C, S, Si and H), rev-vdW-DF2 was off by a mean 0.29 eV (23% of their mean size), and by 56% in the changes between them, which missed our mark. The first figure is 25% in RPBE, 25% in BEEF-vdW and 30% in r²SCAN+rVV10. Those on a lattice site were off by 0.70 eV (50%) and 0.75 eV (79%), against measurements that we had marked beforehand as weak.", "In random samples, the differences between a case's states and tops moved by a mean 0.01 eV (1% of their mean size) and at most 0.10 eV, in 174 cases, with two more k-points each way in rev-vdW-DF2. Lone atoms' formation energies then moved by a mean 0.01 eV (1% of their mean size) and at most 0.14 eV, in 171 cases. The Bader charges' grid wasn't tested.", "Our DFT code, a second code with its own datasets, differed on the energies between states and tops by a mean 0.02 eV (1% of their mean size) and at most 0.14 eV, in 122 cases, and in r²SCAN+rVV10 by a mean 0.02 eV (1% of their mean size) and at most 0.15 eV, in 122 cases. It didn't repeat the formation energies.", "On lattice sites, a larger slab moved those differences in rev-vdW-DF2 by a mean 0.11 eV (13% of their mean size) and at most 0.53 eV, in 18 cases, and the formation energies by a mean 0.09 eV (5% of their mean size) and at most 0.59 eV, in 20 cases.", "Between the atoms, a larger slab moved those differences in rev-vdW-DF2 by a mean 0.08 eV (4% of their mean size) and at most 0.37 eV, in 9 cases, and the formation energies by a mean 0.05 eV (4% of their mean size) and at most 0.20 eV, in 9 cases.", "With three times the starts, on the same potential, 1 of 119 states and 1 of 15 tops were new or over 0.05 eV lower."], "sites": [{"site_under_the_outermost_atoms_Å": 0.0, "the_guest_lies": "in the site", "formation_energy_eV": {"rev-vdW-DF2": -3.9, "RPBE": -3.36, "BEEF-vdW": -3.74, "r²SCAN+rVV10": -4.12, "range": "0.76 eV, 20% of their mean size", "signs": "agree"}, "energy_over_that_at_4.0_Å_eV": {"rev-vdW-DF2": -3.32, "RPBE": -3.28, "BEEF-vdW": -3.23, "r²SCAN+rVV10": -3.51, "range": "0.28 eV, 8% of their mean size", "signs": "agree"}, "in_rev-vdW-DF2": {"move_off_the_site_Å": 0.49, "height_over_the_clean_face's_outermost_atoms_Å": 0.47, "nearest_neighbours_Å": {"Mo": [2.78, 2.85, 2.94, 2.96, 2.97, 3.16, 3.2]}, "bader_charge_e": -0.42, "largest_move_of_a_film_atom_Å": 0.13, "it_and_its_neighbours_Å": "Sb 0.00 0.00 0.47; Mo -2.74 -0.05 -0.01; Mo 2.80 -0.08 -0.05; Mo 1.07 1.95 -1.46; Mo -0.76 -0.52 -2.35; Mo 1.05 -2.49 -0.78; Mo -1.68 1.88 -1.44; Mo -1.71 -2.43 -0.73"}}, {"site_under_the_outermost_atoms_Å": 0.7, "the_guest_lies": "in the site", "formation_energy_eV": {"rev-vdW-DF2": -3.08, "RPBE": -2.5, "BEEF-vdW": -2.9, "r²SCAN+rVV10": -3.15, "range": "0.65 eV, 22% of their mean size", "signs": "agree"}, "energy_over_that_at_4.0_Å_eV": {"rev-vdW-DF2": -2.5, "RPBE": -2.42, "BEEF-vdW": -2.4, "r²SCAN+rVV10": -2.55, "range": "0.15 eV, 6% of their mean size", "signs": "agree"}, "in_rev-vdW-DF2": {"move_off_the_site_Å": 0.65, "height_over_the_clean_face's_outermost_atoms_Å": -0.13, "nearest_neighbours_Å": {"Mo": [2.78, 2.83, 2.83, 2.89, 3.08, 3.14, 3.18, 3.25]}, "bader_charge_e": -0.34, "largest_move_of_a_film_atom_Å": 0.08, "it_and_its_neighbours_Å": "Sb 0.00 0.00 -0.13; Mo 1.02 -2.20 -1.48; Mo -2.75 0.29 -0.75; Mo -0.90 2.68 -0.03; Mo 2.81 0.22 -0.76; Mo -1.75 -2.17 -1.44; Mo -0.79 -0.25 -3.16; Mo 1.87 2.57 -0.02; Mo 1.01 2.18 -2.32"}}, {"site_under_the_outermost_atoms_Å": 2.3, "the_guest_lies": "in the site", "formation_energy_eV": {"rev-vdW-DF2": -0.38, "RPBE": 0.12, "BEEF-vdW": -0.31, "r²SCAN+rVV10": -0.4, "range": "0.52 eV, 172% of their mean size", "signs": "differ"}, "energy_over_that_at_4.0_Å_eV": {"rev-vdW-DF2": 0.2, "RPBE": 0.21, "BEEF-vdW": 0.19, "r²SCAN+rVV10": 0.21, "range": "0.02 eV, 10% of their mean size", "signs": "agree"}, "in_rev-vdW-DF2": {"move_off_the_site_Å": 0.03, "height_over_the_clean_face's_outermost_atoms_Å": -2.32, "nearest_neighbours_Å": {"Mo": [2.74, 2.78, 2.78, 2.78, 2.79, 2.8, 2.8, 2.81, 3.02, 3.06, 3.12, 3.13, 3.16, 3.16]}, "bader_charge_e": -0.2, "largest_move_of_a_film_atom_Å": 0.28, "it_and_its_neighbours_Å": "Sb 0.00 0.00 -2.32; Mo 1.08 0.50 0.15; Mo 0.94 1.98 -4.03; Mo 2.78 -0.03 -2.32; Mo -2.78 -0.03 -2.32; Mo -0.97 2.45 -1.39; Mo -0.95 -0.53 -4.90; Mo 0.93 -2.50 -3.17; Mo -1.05 -2.05 -0.72; Mo -1.90 0.41 -0.01; Mo 1.75 -1.95 -0.74; Mo 1.81 2.36 -1.37; Mo -1.82 1.93 -3.98; Mo 1.81 -0.52 -4.85; Mo -1.81 -2.46 -3.13"}}, {"site_under_the_outermost_atoms_Å": 4.0, "the_guest_lies": "in the site", "formation_energy_eV": {"rev-vdW-DF2": -0.58, "RPBE": -0.08, "BEEF-vdW": -0.5, "r²SCAN+rVV10": -0.61, "range": "0.53 eV, 120% of their mean size", "signs": "agree"}, "in_rev-vdW-DF2": {"move_off_the_site_Å": 0.02, "height_over_the_clean_face's_outermost_atoms_Å": -4.0, "nearest_neighbours_Å": {"Mo": [2.78, 2.78, 2.79, 2.79, 2.79, 2.81, 2.81, 2.83, 3.14, 3.16, 3.17, 3.17, 3.18, 3.21]}, "bader_charge_e": -0.33, "largest_move_of_a_film_atom_Å": 0.09, "it_and_its_neighbours_Å": "Sb 0.00 0.00 -4.00; Mo 0.92 -2.47 -4.86; Mo 0.92 1.99 -5.71; Mo -2.79 0.01 -3.98; Mo 2.79 0.01 -3.97; Mo -0.91 2.48 -3.10; Mo -0.93 -1.99 -2.25; Mo 0.89 0.50 -1.38; Mo -0.96 -0.51 -6.62; Mo -1.83 -2.42 -4.83; Mo -1.84 1.93 -5.69; Mo 1.83 2.43 -3.12; Mo 1.80 -0.48 -6.57; Mo 1.83 -1.95 -2.27; Mo -1.86 0.49 -1.43"}}], "run_times": ["rev-vdW-DF2 single points on a crystal at several volumes in VASP (1 atoms): 353 s on 16 vCPUs (AMD EPYC).", "RPBE single points on a crystal at several volumes in VASP (1 atoms): 25 s on 16 vCPUs (AMD EPYC).", "BEEF-vdW single points on a crystal at several volumes in VASP (1 atoms): 420 s on 16 vCPUs (AMD EPYC).", "r²SCAN+rVV10 single points on a crystal at several volumes in VASP (1 atoms): 94 s on 16 vCPUs (AMD EPYC).", "a search with the learned potential PET-MAD, 5 runs (39 atoms): 36 to 47 s each on 16 vCPUs (AMD EPYC, Intel Xeon).", "rev-vdW-DF2 relaxation of a slab in VASP, with the learned potential PET-MAD choosing the steps, 6 runs (39 atoms): 637 to 1,025 s each on 16 vCPUs (AMD EPYC, Intel Xeon).", "rev-vdW-DF2 single point on a slab in VASP, with Bader's charges by critic2, 5 runs (39 atoms): 384 to 531 s each on 16 vCPUs (AMD EPYC, Intel Xeon).", "RPBE, BEEF-vdW and r²SCAN+rVV10 single points on a slab in VASP, 5 runs (39 atoms): 2,255 to 4,362 s each on 16 vCPUs (AMD EPYC, Intel Xeon).", "rev-vdW-DF2 test for spin in VASP, 5 runs (39 atoms): 965 to 1,967 s each on 16 vCPUs (AMD EPYC, Intel Xeon).", "rev-vdW-DF2 relaxation of a molecule, and its single points in four functionals, in VASP, 2 runs (2 to 4 atoms): 132 to 213 s each on 16 vCPUs (AMD EPYC)."]}